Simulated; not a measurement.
{"formula": "C9H7NaO7", "space_group": "P-1", "property": "Seebeck coefficient against doping and temperature", "of": {"carriers": "electrons"}, "method": {"name": "Boltzmann equation at a constant relaxation time, on r²SCAN's bands with spin–orbit coupling and without rVV10", "program": "The DFT code and BoltzTraP2 26.3.1", "known_error": "In our only tests with gaps over 1 eV in r²SCAN, on three oxides and TiCoSb, whose gaps reach 2.2 eV, it fell short of all 14 measured coefficients, typically by a third. Our checks add no k-points between the lines that a note describes, so a value can occasionally be off by several times what they show, above all where many bands cross near an edge, as in a supercell."}, "notes": ["Each mass is that of one parabolic band with as many electrons and the same conductivity or Seebeck coefficient.", "The values without an axis are for grains of all orientations side by side. In so low a symmetry the axes are the conductivity's principal ones, which are found anew at each doping and temperature.", "While one sign of carrier conducts, the coefficient depends on how the relaxation time changes with energy, and not on its length. The second set of values has scattering in proportion to the density of states, which in doped crystals missed measurements by more, nearly always falling short, and sometimes had the wrong sign.", "The highest power factor is sought among the dopings of 10¹⁷ to 10²¹ per cm³ that give the coefficient the carriers' own sign, and leave the Fermi level within 0.5 eV of the gap.", "Doping only moves the Fermi level in the static crystal's bands, which is crude at 10²¹ per cm³. Phonon drag and polarons are left out, and whether the crystal can be so doped or so heated isn't calculated.", "The remaining notes are on the crystal's structure and ground state.", "The gap in r²SCAN+rVV10 is typically 20 to 30% too narrow, by our tests."], "caution": "Some of these results are doubtful; see the notes after them.", "structure": {"cell": {"a": 6.873, "b": 6.876, "c": 10.524, "alpha": 87.86, "beta": 83.17, "gamma": 68.17}, "sites": [["Na", "2i", 0.2163, 0.3234, 0.4123], ["H", "2i", -0.0317, 0.8238, 0.0876], ["H", "2i", 0.0684, 0.3396, 0.1588], ["H", "2i", 0.1146, 0.7573, 0.6942], ["H", "2i", 0.2013, 0.513, 0.6757], ["H", "2i", 0.2403, 0.9853, 0.5739], ["H", "2i", 0.2375, 0.7695, 0.8999], ["H", "2i", 0.3004, 0.2667, 0.8519], ["C", "2i", 0.0244, 0.8289, 0.3367], ["C", "2i", 0.1273, 0.8071, 0.1012], ["C", "2i", 0.1827, 0.8123, 0.2236], ["C", "2i", 0.2773, 0.776, 0.9958], ["C", "2i", 0.3599, 0.2854, 0.1031], ["C", "2i", 0.3899, 0.7861, 0.2409], ["C", "2i", 0.4441, 0.8089, 0.3722], ["C", "2i", 0.4605, 0.2466, 0.865], ["C", "2i", 0.4835, 0.7499, 0.0122], ["O", "2i", 0.0533, 0.693, 0.4185], ["O", "2i", 0.0769, 0.6348, 0.7111], ["O", "2i", 0.1497, 0.0034, 0.6629], ["O", "2i", 0.1688, 0.3104, 0.0771], ["O", "2i", 0.309, 0.9618, 0.4368], ["O", "2i", 0.3872, 0.3154, 0.5921], ["O", "2i", 0.4057, 0.292, 0.2113]], "relaxed_in": "r²SCAN+rVV10", "starting_structure": "a measured one from the Crystallography Open Database"}, "values": {"net_doping_per_cm3": [1e+18, 1e+19, 1e+20, 1e+21], "seebeck_coefficient_microvolt_per_K": {"300 K": [-724, -525, -327, -123], "600 K": [-752, -553, -354, -147], "900 K": [-768, -570, -371, -166]}, "seebeck_coefficient_with_scattering_by_density_of_states_microvolt_per_K": {"300 K": [-733, -535, -338, -144], "600 K": [-775, -576, -377, -174], "900 K": [-790, -592, -393, -189]}, "seebeck_coefficient_by_axis_microvolt_per_K": {"best conducting": {"300 K": [-738, -540, -341, -133], "600 K": [-755, -556, -357, -147], "900 K": [-765, -566, -367, -160]}, "second": {"300 K": [-665, -466, -270, -93], "600 K": [-764, -566, -368, -178], "900 K": [-809, -611, -413, -217]}, "third": {"300 K": [-694, -495, -292, -50], "600 K": [-703, -505, -305, -99], "900 K": [-734, -536, -337, -138]}}, "conductivity_over_relaxation_time_1e18_per_ohm_m_s": {"300 K": [0.0024, 0.024, 0.24, 2.1], "600 K": [0.0018, 0.018, 0.18, 1.6], "900 K": [0.0014, 0.014, 0.14, 1.3]}, "conductivity_over_relaxation_time_by_axis_1e18_per_ohm_m_s": {"best conducting": {"300 K": [0.0054, 0.054, 0.54, 5.2], "600 K": [0.0044, 0.044, 0.43, 4.0], "900 K": [0.0035, 0.035, 0.35, 3.2]}, "second": {"300 K": [0.00093, 0.0093, 0.089, 0.62], "600 K": [0.00057, 0.0057, 0.056, 0.49], "900 K": [0.00053, 0.0053, 0.053, 0.5]}, "third": {"300 K": [0.0008, 0.008, 0.078, 0.48], "600 K": [0.00042, 0.0042, 0.04, 0.28], "900 K": [0.00028, 0.0028, 0.027, 0.21]}}, "fermi_level_above_the_conduction_band_bottom_eV": {"300 K": [-0.17, -0.11, -0.05, 0.02], "600 K": [-0.38, -0.26, -0.14, 0.0], "900 K": [-0.59, -0.42, -0.23, -0.04]}, "conductivity_mass_in_electron_masses": {"300 K": [12, 12, 12, 13], "600 K": [16, 16, 16, 18], "900 K": [19, 19, 20, 22]}, "seebeck_mass_in_electron_masses": {"300 K": [6.0, 6.0, 5.8, 4.6], "600 K": [3.7, 3.7, 3.6, 3.0], "900 K": [2.8, 2.8, 2.8, 2.4]}, "highest_power_factor_over_relaxation_time_1e10_W_per_m_K2_s": {"300 K": 3.9, "600 K": 3.8, "900 K": 3.7}, "doping_at_that_power_factor_per_cm3": {"300 K": 5e+20, "600 K": 6e+20, "900 K": 7e+20}, "seebeck_coefficient_at_that_power_factor_microvolt_per_K": {"300 K": -189, "600 K": -198, "900 K": -198}, "gap_of_these_bands_eV": 3.45}, "ground_state": {"method": "r²SCAN+rVV10", "program": "dft", "energy_above_hull_meV_per_atom": 132, "magnetic_order": "none"}, "notes_on_the_results": {"notes": ["The electrons are so heavy that they may hop rather than move in bands, which the calculation assumes.", "The bands have a gap of 3.45 eV, against a gap of 3.45 eV without spin–orbit coupling.", "Within 0.3 eV of their bottom, the conduction bands have minima at the zone-boundary point k = (0, 0.5, 0) (one valley) and at the zone-boundary point k = (0, 0, 0.5) (one valley, 0.17 eV higher). Here k is in the reciprocal axes of the conventional cell. Valleys with a barrier of under 15 meV between them count as one. Where two bands cross, the interpolation can make the crossing look like a valley.", "The sums count the calculated bands' states within 1.2 eV of the band edges, with BoltzTraP2's limit on the Fermi function's argument (fd._FD_XMAX) set to 60. For the second set, our script finds the mean squared velocity at each energy in bins of 0.005 meV, on up to eight randomly shifted k-meshes.", "BoltzTraP2 interpolated the bands from 645 k-points that symmetry leaves distinct, and misses further points near the edges by about 1 meV. The crystal's lattice planes lie up to 10.4 Å apart, so each k-point near a band edge was put on a line of 12 across the zone, at right angles to those planes. As a check, the sums were repeated with lines of half as many, and with a Fourier series that is smoother from one line to the next, each time with other random shifts. That changes the given tables of Seebeck coefficients and conductivities by 1% or less, with a coefficient's size taken as at least 86 μV/K and at most 500.", "The remaining notes are on the crystal's structure and ground state.", "Its volume ends 5% smaller than in the measured structure from which it began."]}, "run_times": {"this_property": ["r²SCAN single point, 2 runs (48 atoms): 10 s (24 k-points) and 19 s (90 k-points) on 16 vCPUs (AMD EPYC).", "r²SCAN single point with band energies, 3 runs (48 atoms, 24 k-points): from 10 s (bands at 15 k-points) to 25 s (bands at 82 k-points) on 16 vCPUs (AMD EPYC), summing to 54 s.", "r²SCAN+SOC single point with band energies, 3 runs (48 atoms, 24 k-points): from 30 s (bands at 46 k-points) to 71 s (bands at 117 k-points) on 16 vCPUs, summing to 2.4 min.", "r²SCAN+SOC single point with band energies, 2 runs (48 atoms, 24 k-points, bands at 206 k-points): 3.9 to 4.0 min each on 16 vCPUs (Intel Xeon).", "BoltzTraP2, band interpolation and Boltzmann transport, 3 runs (48 atoms, 17 bands): from 12 s (324 irreducible k-points) to 20 s (645 irreducible k-points) on 4 vCPUs (AMD EPYC), summing to 51 s.", "BoltzTraP2, band interpolation and search for valleys (48 atoms, 17 bands, 239 irreducible k-points): 2 s on 4 vCPUs (Intel Xeon).", "Together these used 3.2 vCPU-hours."]}}